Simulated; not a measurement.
{"formula": "Sr8Sb5S", "space_group": "I-4", "property": "orbital make-up of the electronic states", "method": {"name": "r²SCAN+rVV10, with Löwdin's projections of the states", "program": "our DFT code", "known_error": "In our tests on 61 crystals, our DFT code and VASP agreed within 0.05 eV on a centre and 1 point on a share nine times in ten, but another choice of orbitals often changes a share by 10 to 60% of itself, and typically moves a centre by 0.1 eV, or by 0.3 for an early metal's d and 0.7 for a metal's p."}, "notes": ["Our DFT code projects the states on free atoms' orbitals, made orthogonal by Löwdin's method, and our own script averages over energy, so counts and shares are approximate.", "A shell's centre is the mean energy of the middle 80% of its filled states, over all its element's atoms, and its marks are the means around their 10% and 90% points. Its count includes its share of the bonds, so a formally empty shell has one too.", "Energies are from the Fermi level, and states are counted down to −17 eV. A shell may have gaps between its marks, so its centre is a mean and needn't be a level. Weight in a distant band can pull a mark far out, and the centre too.", "Densities of states are of both spins, and are converged to about 5%, except beside narrow peaks and in dips. Those at the Fermi level are averaged over about 0.1 eV, so beside a steep edge they take in its tail.", "The rest of the states lies in shells that aren't named, such as most elements' outer s, or in no orbital, as between the atoms. Most metals' empty p shells aren't projected on, so their neighbours' counts and shares take in part of that weight.", "The empty d shell of Sr is projected on for the shares, and not for the counts.", "The d shell of Sr is wide enough to take in part of the neighbours' states, so its weight at the Fermi level can be too high.", "These states are calculated without spin–orbit coupling, which would split Sb 5p."], "structure": {"cell": {"a": 9.783, "c": 9.93}, "sites": [["Sr", "8g", 0.0659, 0.1913, 0.2981], ["Sr", "8g", 0.0763, 0.323, 0.9426], ["Sb", "2a", 0, 0, 0], ["Sb", "8g", 0.1266, 0.2514, 0.6212], ["S", "2c", 0, 0.5, 0.25]], "relaxed_in": "r²SCAN+rVV10", "starting_structure": "a calculated one from the Alexandria database"}, "values": {"filled_shells": {"Sb 5s": {"electrons_per_atom": 1.8, "centre_eV": -7.96, "lower_mark_eV": -8.3, "upper_mark_eV": -7.5}, "Sb 5p": {"electrons_per_atom": 4.9, "centre_eV": -1.03, "lower_mark_eV": -2.1, "upper_mark_eV": -0.2}, "S 3p": {"electrons_per_atom": 5.4, "centre_eV": -2.67, "lower_mark_eV": -2.9, "upper_mark_eV": -1.6}}, "states_at_the_fermi_level_per_eV_per_atom": 0.52, "mean_states_per_eV_per_atom_in_ranges_from_the_fermi_level": {"−1.5 to 0 eV": 0.99, "−0.3 to 0 eV": 0.77, "0 to 0.3 eV": 0.23, "0 to 1.5 eV": 0.048}, "shares_at_the_fermi_level_percent": {"Sb 5p": 72, "Sr 4d": 24, "S 3p": 1, "the rest": 3}, "states_at_the_fermi_level_per_eV_per_atom_of_its_element": {"Sr 4d": 0.22, "Sb 5s": 0.005, "Sb 5p": 1.06, "S 3p": 0.055}}, "ground_state": {"method": "r²SCAN+rVV10", "program": "our DFT code", "energy_above_hull_meV_per_atom": 41, "magnetic_order": "none"}, "notes_on_the_results": {"notes": ["Within 1.5 eV of the Fermi level the density of states, per eV and atom and averaged over about 0.1 eV, is highest (1.26) at −0.85 eV. It stays above half of that from −1.48 to −0.03 eV. Within 1.5 eV of the Fermi level it is lowest (0.000) at +1.20 eV.", "The remaining notes are on the crystal's structure and ground state.", "The ground state's Fermi level lies about 0.4 eV below a gap of about 1.5 eV, with 1 hole between them for every 14 atoms."]}, "run_times": {"this_property": ["Our DFT code, r²SCAN+rVV10 single point with density of states, 2 runs (14 atoms, 5×5×5 k-mesh, 10×10×10 k-mesh for the density of states): 96 to 99 s each on 16 vCPUs (AMD EPYC).", "Of these, the runs added for the analysis of the shells (methods run: r²SCAN+rVV10) used 26 vCPU-minutes.", "Of these, the runs added for the analysis of the Fermi level (methods run: r²SCAN+rVV10) used 26 vCPU-minutes.", "A calculation may also rest on runs that weren't added for it."]}}